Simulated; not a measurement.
{"formula": "Sc2NiGe2", "space_group": "P4/mbm", "property": "plasma frequency and Fermi velocity", "method": {"name": "r²SCAN", "program": "The DFT code and BoltzTraP2 26.3.1", "known_error": "In our tests on 28 metals, its plasma frequencies missed the measured ones by 13% in the median and were mostly too high, most of all in the magnets Fe and FeSn, at 1.7 and 2.6 times the measured."}, "notes": ["BoltzTraP2 interpolated the bands from 135 irreducible k-points. The sums over the Fermi surface are at 300 K, without spin–orbit coupling. The plasma frequency is Drude's, unscreened. All electrons are taken to have one mean free path λ, which isn't calculated. Correlations that make electrons heavier are left out."], "caution": "The crystal's structure or ground state is in some doubt; see the notes after the results.", "values": {"plasma_frequency_eV": 2.24, "rms_fermi_velocity_1e5_m_per_s": 2.62, "resistivity_times_mean_free_path_1e-16_ohm_m2": 27.5, "lowest_plasma_frequency_eV": 2.09, "highest_plasma_frequency_eV": 2.5, "resistivity_times_mean_free_path_along_best_axis_1e-16_ohm_m2": 22.1, "resistivity_times_mean_free_path_along_worst_axis_1e-16_ohm_m2": 31.3}, "structure": {"cell": {"a": 6.326, "c": 4.205}, "sites": [["Sc", "4g", 0.1699, 0.6699, 0], ["Ni", "2b", 0, 0, 0.5], ["Ge", "4h", 0.3572, 0.8572, 0.5]], "relaxed_in": "r²SCAN", "starting_structure": "a calculated one from the Alexandria database"}, "ground_state": {"method": "r²SCAN", "program": "dft", "energy_above_hull_meV_per_atom": 93, "magnetic_order": "none"}, "notes_on_the_results": {"notes": ["The plasma frequency is 2.09 eV in the ab plane and 2.50 along c, with a root mean square of 2.24. On their own k-mesh, these sums have 0.47 states per eV and atom at the Fermi level.", "The resistivity times λ is 31.3 × 10⁻¹⁶ Ω m² in the ab plane and 22.1 along c, with a harmonic mean of 27.5.", "The remaining notes are on the crystal's structure and ground state.", "Another structure of this formula, one from OQMD in space group C2/m, lies 80 meV per atom below the crystal."]}, "run_times": {"this_property": ["r²SCAN single point with band energies (10 atoms, 300 k-points, bands at 58 k-points): 20 s on 4 vCPUs (Intel Xeon).", "r²SCAN single point with band energies, 2 runs (10 atoms, 300 k-points): 9 s (bands at 135 k-points) and 29 s (bands at 320 k-points) on 16 vCPUs (Intel Xeon).", "BoltzTraP2, band interpolation and Boltzmann transport, 2 runs (10 atoms, 7 bands): 2 s (135 irreducible k-points) and 3 s (58 irreducible k-points) on 4 vCPUs (AMD EPYC).", "Together these used 12 vCPU-minutes."]}}